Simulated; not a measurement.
{"formula": "Rb5I4Br", "space_group": "Immm", "property": "orbital make-up of the electronic states", "method": {"name": "r²SCAN+rVV10, with Löwdin's projections of the states", "program": "our DFT code", "known_error": "In our tests on 61 crystals, our DFT code and VASP agreed within 0.05 eV on a centre and 1 point on a share nine times in ten, but another choice of orbitals often changes a share by 10 to 60% of itself, and typically moves a centre by 0.1 eV, or by 0.3 for an early metal's d and 0.7 for a metal's p."}, "notes": ["Our DFT code projects the states on free atoms' orbitals, made orthogonal by Löwdin's method, and our own script averages over energy, so counts and shares are approximate.", "A shell's centre is the mean energy of the middle 80% of its filled states, over all its element's atoms, and its marks are the means around their 10% and 90% points. Its count includes its share of the bonds, so a formally empty shell has one too.", "Energies are from the valence-band top, and states are counted down to −17 eV. A shell may have gaps between its marks, so its centre is a mean and needn't be a level. Weight in a distant band can pull a mark far out, and the centre too.", "The shares of the highest filled and the lowest empty state are means over any states that are degenerate with them. Those within 0.3 eV can differ, since a flatter band nearby can outweigh that state.", "These states are calculated without spin–orbit coupling, which would split Br 4p, I 5p and Rb 4p.", "The remaining notes are on the crystal's structure and ground state.", "The gap of a halide in r²SCAN+rVV10 is typically 25 to 35% too narrow, by our tests.", "With spin–orbit coupling a gap in r²SCAN+rVV10 is usually too narrow, so it needn't be nearer the real one than the gap without."], "caution": "Some of these results are doubtful; see the notes after them.", "values": {"filled_shells": {"Rb 4p": {"electrons_per_atom": 6.0, "centre_eV": -9.36, "lower_mark_eV": -9.5, "upper_mark_eV": -9.2}, "I 5p": {"electrons_per_atom": 5.8, "centre_eV": -0.45, "lower_mark_eV": -0.9, "upper_mark_eV": -0.2}, "Br 4p": {"electrons_per_atom": 5.8, "centre_eV": -0.88, "lower_mark_eV": -1.1, "upper_mark_eV": -0.6}}, "shares_within_0.3_eV_of_the_valence_band_top_percent": {"I 5p": 97, "Br 4p": 1, "the rest": 2}, "shares_within_0.3_eV_of_the_conduction_band_bottom_percent": {"I 5p": 2, "the rest": 98}, "shares_of_the_highest_filled_state_percent": {"I 5p": 97, "Br 4p": 2, "the rest": 1}, "shares_of_the_lowest_empty_state_percent": {"the rest": 100}}, "structure": {"cell": {"a": 5.09, "b": 7.226, "c": 25.522}, "sites": [["Rb", "2a", 0, 0, 0], ["Rb", "4i", 0, 0, 0.2022], ["Rb", "4i", 0, 0, 0.4078], ["I", "4j", 0.5, 0, 0.1001], ["I", "4j", 0.5, 0, 0.3043], ["Br", "2d", 0.5, 0, 0.5]], "relaxed_in": "r²SCAN+rVV10", "starting_structure": "a calculated one from the Alexandria database"}, "ground_state": {"method": "r²SCAN+rVV10", "program": "our DFT code", "energy_above_hull_meV_per_atom": 5, "magnetic_order": "none"}, "notes_on_the_results": {"notes": ["The highest energy at which Rb 4p holds most of the states is −9.08 eV, and the next band begins 7.80 eV above that.", "The rest of the states lies in shells that aren't named, such as most elements' outer s, or in no orbital, as between the atoms. At the conduction-band bottom it is so large that the named shells are a poor description. Most metals' empty p shells aren't projected on, so their neighbours' counts and shares take in part of that weight."]}, "run_times": {"this_property": ["Our DFT code, r²SCAN+rVV10 single point with density of states (10 atoms, 5×5×5 k-mesh, 11×11×11 k-mesh for the density of states): 1.7 min on 16 vCPUs (Intel Xeon)."]}}